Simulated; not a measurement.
{"material": "amorphous SiO₂/largely crystalline HfO₂ with an oxide layer of 75% Te and 25% Dy", "family": "dipole layers between amorphous silica and largely crystalline hafnia", "design": {"dopant": "Te", "codopant": "Dy", "share": 25}, "added_cations_1e14_per_cm2": {"Dy": 1.81, "Te": 5.44}, "method": "Learned potentials made this structure. NEP89 quenched the two films, and PET-MAD relaxed them, and then, with every mass set to 25 u, melted the middle of the stack at 5000 K, held it at 3200 K for 4.5 ps, cooled it to 1400 K in 9 ps and then to 100 K, and relaxed it. r²SCAN in our DFT code at 500 eV (PAW, Γ point, dipole correction) then relaxed it for up to 12 steps, towards 0.12 eV/Å. Atoms tagged 0 stayed where the potentials put them, and those tagged 2 moved as one body. The undoped stacks' and crystalline oxides' values were calculated beforehand in our DFT code, with the same PAW files. A threshold shift is the vacuum step of a blank, which is the same stack with a layer of HfO₂, less this stack's. The learned potential is poor for open 4f shells, so it melted Y in place of Dy, and only the DFT relaxation tells the two apart. There Dy is trivalent, with its 4f electrons held in the core, so their levels are left out of the gap.", "check_against_measurements": "This method missed its check: for six elements, differences between mean shifts were 0.32 V off, where 0.25 was allowed and predicting no change gives 0.44. That supports a large change's direction, and not its size. The other quantities are unchecked. Measured with Dy alone, in other stacks: about −0.25 V from a 1 nm cap, of which an unknown share reached the interface (Van Elshocht et al., Journal of Vacuum Science and Technology B 27, 209, 2009). No measured shift was compared for Te.", "limits": "There is no silicon channel, gate metal or fixed charge, and the layer was put at the interface by hand. The potentials have no explicit long-range electrostatics. PET-MAD's energies favour large dipoles more than r²SCAN's do, so it probably exaggerates differences between layers. The slab's free faces can set its gap. The melt's height is fixed by an assumed volume for each oxide, which the added thickness mostly repeats.", "note": "This is one small glass. Its step scatters from glass to glass by 0.6 to 1.2 V, depending on the layer, so only the mean of many is a prediction. A state's shares are as our DFT code divides it among the atoms, and another division would give other shares.", "caution": "Some of these results are doubtful; see the notes after them.", "zero_of_the_shifts": "The blank only adds HfO₂ to HfO₂, which should shift nothing, yet its vacuum step lies 0.26 ± 0.05 V from that of the stack with no layer, for an unknown cause. So the zero of these shifts is unsure by about that much, and those from the blank were mostly more negative than the measured ones.", "threshold_shift_of_all_cells_V": {"mean": -0.775, "standard_error": 0.076, "cells": 127, "mean_from_the_stack_with_no_layer": -0.503}, "r2SCAN": {"vacuum_step_hafnia_less_silica_eV": -0.471, "slab_gap_eV": 2.879, "highest_filled_state_shares": {"Si": 0.0, "O": 0.77, "Hf": 0.01, "Te": 0.21, "Dy": 0.0}, "lowest_empty_state_shares": {"Si": 0.04, "O": 0.43, "Hf": 0.0, "Te": 0.53, "Dy": 0.0}, "threshold_shift_V": -0.77, "largest_force_left_eV_per_angstrom": 0.108, "dopants": {"Dy": {"effective_coordination_number": 6.29, "oxygen_bond_angstrom": 2.299, "share_of_its_oxygens_on_Si": 0.36, "share_of_its_oxygens_on_Hf": 0.18}, "Te": {"effective_coordination_number": 3.28, "oxygen_bond_angstrom": 1.922, "share_of_its_oxygens_on_Si": 0.33, "share_of_its_oxygens_on_Hf": 0.33}}, "Si_O_Si_bridges": 42, "oxygens_on_one_Si": 12, "O_O_bonds": 0}, "structure_from_the_learned_potentials": {"cell_angstrom": [10.5, 10.5, 30.0], "elements": "Si Si O O O O Si Si O Si Si Si O O Si O O O O O Si Si Si O Si Si O O Si Si O Si O O O O O Si Si O O O O O O O O O O O Si O Si O O O Si O O O Si O O O O O O O O Si Si O O O O O Hf Hf Hf O O O Hf O O O O O Hf O Hf O Hf O O O O Hf O O Hf O Hf Hf Hf O O Hf Hf O Hf O O O O O Hf O O O O O Hf Hf Hf O Hf O Hf O O O O O O Hf O O O O O Hf O Hf O O O Te O O O O O O O Te Te O O Dy Dy O Te O O Te Te", "tags": "11101110100010000010101010011111000100001110011001001010010111100110010111211111121212222121212112221222111211222212111221212112221111222222112111111111111111111111111", "positions_angstrom": [[2.07, 1.688, 11.319], [8.055, 1.102, 9.335], [1.823, 5.704, 9.709], [2.651, 1.291, 7.353], [3.389, 1.166, 12.11], [7.824, 7.886, 12.952], [2.908, 8.457, 12.831], [8.625, 1.405, 6.244], [9.006, 1.707, 13.275], [2.862, 2.906, 7.284], [1.826, 6.92, 8.636], [10.411, 3.842, 6.194], [4.091, 9.33, 13.641], [6.499, 3.457, 7.517], [7.624, 4.631, 7.561], [4.256, 3.054, 6.362], [7.015, 5.874, 6.737], [8.949, 10.359, 5.821], [5.597, 7.101, 11.75], [7.37, 8.236, 5.695], [7.76, 6.926, 14.267], [3.783, 0.12, 7.391], [2.802, 4.448, 10.047], [3.461, 9.398, 6.359], [6.76, 8.207, 11.765], [7.291, 8.768, 8.902], [8.755, 1.414, 7.887], [6.409, 2.95, 13.912], [9.99, 0.722, 17.684], [7.802, 3.834, 10.375], [7.273, 9.599, 17.114], [4.431, 6.023, 12.056], [2.096, 7.242, 5.49], [6.136, 8.044, 8.011], [7.091, 1.838, 5.757], [3.223, 6.878, 12.689], [9.135, 4.276, 7.106], [0.604, 6.722, 5.978], [6.324, 7.329, 6.548], [3.176, 3.6, 8.742], [0.673, 1.747, 12.188], [7.292, 5.444, 13.9], [7.213, 2.407, 9.827], [7.843, 4.937, 9.125], [9.776, 2.42, 5.612], [7.522, 8.106, 10.348], [1.584, 8.42, 9.285], [1.421, 3.504, 6.777], [3.222, 7.095, 7.813], [6.13, 9.726, 11.915], [3.409, 7.758, 6.335], [8.639, 8.682, 7.942], [6.391, 4.334, 13.137], [4.869, 7.239, 5.826], [2.974, 9.069, 11.33], [10.0, 7.893, 5.712], [8.78, 8.806, 6.294], [1.798, 0.584, 10.141], [7.026, 10.352, 9.149], [9.228, 3.393, 11.098], [9.56, 1.91, 11.774], [6.849, 4.342, 11.572], [2.205, 3.271, 10.983], [5.224, 0.85, 7.166], [3.758, 9.966, 8.852], [8.868, 9.579, 20.718], [4.069, 5.181, 10.727], [0.204, 5.249, 5.357], [0.657, 6.54, 7.595], [2.515, 9.629, 9.876], [5.748, 2.313, 6.645], [9.121, 0.859, 10.579], [1.433, 0.397, 15.038], [6.188, 2.668, 20.931], [7.894, 2.49, 24.638], [6.582, 7.59, 15.211], [7.53, 6.073, 19.25], [4.726, 4.241, 20.515], [4.78, 7.688, 20.482], [3.637, 5.96, 20.902], [6.126, 7.74, 18.965], [2.645, 5.995, 24.631], [10.045, 7.8, 20.47], [10.336, 2.493, 24.58], [3.619, 9.38, 20.52], [7.896, 5.989, 24.633], [2.638, 9.494, 24.635], [10.29, 7.746, 22.624], [9.041, 7.742, 24.21], [7.543, 5.612, 17.202], [6.454, 9.49, 23.11], [0.963, 2.47, 20.967], [9.042, 0.739, 24.212], [0.926, 6.026, 21.06], [7.567, 4.237, 22.821], [3.324, 4.344, 18.925], [0.933, 9.578, 20.716], [3.788, 0.741, 24.21], [5.04, 0.74, 22.626], [7.569, 0.738, 22.824], [2.158, 5.965, 19.479], [5.041, 7.739, 22.624], [3.788, 7.743, 24.208], [3.791, 4.242, 24.212], [10.082, 0.757, 20.563], [9.627, 1.262, 16.233], [8.474, 4.168, 19.154], [1.205, 5.995, 23.104], [7.357, 9.43, 19.292], [6.139, 9.402, 20.973], [6.454, 5.989, 23.109], [7.568, 7.741, 22.822], [5.04, 4.24, 22.627], [10.292, 0.741, 22.625], [0.838, 4.7, 15.116], [10.337, 5.994, 24.578], [2.132, 2.621, 19.12], [6.089, 0.717, 19.154], [3.65, 2.497, 20.621], [2.318, 7.745, 22.816], [2.32, 0.744, 22.819], [0.323, 1.625, 18.753], [6.454, 2.487, 23.11], [7.386, 2.433, 19.323], [1.202, 9.494, 23.105], [8.846, 2.343, 20.769], [4.566, 0.665, 20.461], [10.332, 9.494, 24.58], [1.205, 2.493, 23.107], [2.643, 2.494, 24.636], [0.815, 4.388, 19.072], [2.967, 0.699, 18.954], [8.626, 7.784, 18.975], [6.23, 10.473, 14.804], [5.079, 9.49, 24.578], [9.042, 4.238, 24.208], [5.085, 2.49, 24.584], [5.087, 5.994, 24.584], [7.89, 9.49, 24.643], [2.319, 4.243, 22.821], [6.198, 5.921, 20.882], [9.97, 4.207, 20.536], [10.291, 4.239, 22.622], [2.212, 9.218, 18.858], [2.584, 8.941, 16.732], [2.705, 2.874, 14.403], [5.96, 4.251, 18.799], [5.009, 0.39, 13.003], [8.651, 0.659, 18.699], [4.884, 4.948, 13.168], [3.407, 7.522, 18.893], [8.988, 3.715, 15.306], [0.894, 7.548, 18.98], [8.967, 6.031, 20.731], [1.615, 8.549, 13.75], [9.799, 5.2, 16.106], [6.11, 4.264, 16.838], [7.141, 2.681, 17.131], [1.823, 2.809, 16.98], [7.753, 1.786, 15.124], [0.553, 2.33, 14.68], [4.553, 2.886, 16.642], [3.016, 3.86, 15.944], [0.35, 9.86, 17.701], [9.208, 6.738, 14.985], [5.827, 9.092, 16.103], [1.08, 9.178, 15.606]]}, "structure_after_r2SCAN": {"cell_angstrom": [10.5, 10.5, 30.0], "elements": "Si Si O O O O Si Si O Si Si Si O O Si O O O O O Si Si Si O Si Si O O Si Si O Si O O O O O Si Si O O O O O O O O O O O Si O Si O O O Si O O O Si O O O O O O O O Si Si O O O O O Hf Hf Hf O O O Hf O O O O O Hf O Hf O Hf O O O O Hf O O Hf O Hf Hf Hf O O Hf Hf O Hf O O O O O Hf O O O O O Hf Hf Hf O Hf O Hf O O O O O O Hf O O O O O Hf O Hf O O O Te O O O O O O O Te Te O O Dy Dy O Te O O Te Te", "tags": "11101110100010000010101010011111000100001110011001001010010111100110010111211111121212222121212112221222111211222212111221212112221111222222112111111111111111111111111", "positions_angstrom": [[2.019, 1.675, 11.287], [8.037, 1.104, 9.322], [1.817, 5.704, 9.7], [2.651, 1.291, 7.353], [3.302, 1.104, 12.074], [7.778, 7.977, 12.923], [2.861, 8.473, 12.768], [8.625, 1.405, 6.244], [8.921, 1.713, 13.192], [2.862, 2.906, 7.284], [1.826, 6.92, 8.636], [10.411, 3.842, 6.194], [4.037, 9.343, 13.572], [6.499, 3.457, 7.517], [7.624, 4.631, 7.561], [4.256, 3.054, 6.362], [7.015, 5.874, 6.737], [8.949, 10.359, 5.821], [5.563, 7.108, 11.718], [7.37, 8.236, 5.695], [7.722, 6.991, 14.22], [3.783, 0.12, 7.391], [2.783, 4.44, 10.05], [3.461, 9.398, 6.359], [6.714, 8.226, 11.73], [7.291, 8.768, 8.902], [8.755, 1.414, 7.887], [6.399, 3.011, 13.89], [9.937, 0.845, 17.475], [7.778, 3.832, 10.357], [7.254, 9.76, 16.859], [4.398, 6.044, 12.057], [2.096, 7.242, 5.49], [6.136, 8.044, 8.011], [7.091, 1.838, 5.757], [3.185, 6.89, 12.69], [9.135, 4.276, 7.106], [0.604, 6.722, 5.978], [6.324, 7.329, 6.548], [3.176, 3.6, 8.742], [0.614, 1.754, 12.131], [7.307, 5.51, 13.797], [7.188, 2.405, 9.805], [7.843, 4.937, 9.125], [9.776, 2.42, 5.612], [7.508, 8.092, 10.332], [1.557, 8.431, 9.231], [1.421, 3.504, 6.777], [3.222, 7.095, 7.813], [6.045, 9.729, 11.81], [3.409, 7.758, 6.335], [8.639, 8.682, 7.942], [6.386, 4.381, 13.101], [4.869, 7.239, 5.826], [2.976, 9.027, 11.253], [10.0, 7.893, 5.712], [8.78, 8.806, 6.294], [1.748, 0.571, 10.098], [7.026, 10.352, 9.149], [9.21, 3.393, 11.048], [9.515, 1.907, 11.721], [6.807, 4.344, 11.528], [2.16, 3.257, 10.947], [5.224, 0.85, 7.166], [3.758, 9.966, 8.852], [8.805, 9.727, 20.454], [4.038, 5.171, 10.746], [0.204, 5.249, 5.357], [0.657, 6.54, 7.595], [2.488, 9.631, 9.84], [5.748, 2.313, 6.645], [9.109, 0.847, 10.537], [1.43, 0.515, 14.823], [6.097, 2.806, 20.654], [7.811, 2.64, 24.356], [6.49, 7.636, 15.113], [7.46, 6.206, 18.97], [4.643, 4.394, 20.236], [4.714, 7.836, 20.192], [3.558, 6.112, 20.629], [6.047, 7.913, 18.628], [2.561, 6.144, 24.35], [9.971, 7.936, 20.198], [10.252, 2.642, 24.299], [3.551, 9.527, 20.252], [7.813, 6.138, 24.351], [2.554, 9.643, 24.353], [10.206, 7.895, 22.342], [8.957, 7.892, 23.929], [7.474, 5.708, 16.941], [6.37, 9.639, 22.828], [0.894, 2.625, 20.687], [8.958, 0.889, 23.931], [0.842, 6.161, 20.777], [7.484, 4.386, 22.539], [3.257, 4.5, 18.638], [0.87, 9.721, 20.465], [3.704, 0.891, 23.929], [4.957, 0.89, 22.344], [7.486, 0.887, 22.543], [2.091, 6.114, 19.21], [4.957, 7.889, 22.342], [3.705, 7.892, 23.926], [3.707, 4.392, 23.93], [10.026, 0.904, 20.306], [9.609, 1.282, 15.991], [8.406, 4.298, 18.894], [1.121, 6.144, 22.823], [7.311, 9.58, 19.044], [6.069, 9.534, 20.691], [6.371, 6.138, 22.828], [7.485, 7.891, 22.541], [4.957, 4.39, 22.346], [10.208, 0.891, 22.343], [0.795, 4.916, 14.976], [10.254, 6.144, 24.296], [2.07, 2.774, 18.831], [6.01, 0.852, 18.878], [3.569, 2.653, 20.337], [2.235, 7.895, 22.534], [2.236, 0.894, 22.537], [0.232, 1.829, 18.482], [6.37, 2.637, 22.829], [7.313, 2.574, 19.073], [1.118, 9.644, 22.824], [8.771, 2.47, 20.508], [4.49, 0.821, 20.187], [10.249, 9.644, 24.298], [1.121, 2.643, 22.826], [2.56, 2.643, 24.354], [0.743, 4.54, 18.79], [2.886, 0.847, 18.688], [8.553, 7.925, 18.705], [6.103, 10.48, 14.668], [4.996, 9.639, 24.296], [8.958, 4.388, 23.926], [5.002, 2.639, 24.302], [5.003, 6.143, 24.302], [7.806, 9.64, 24.361], [2.236, 4.393, 22.539], [6.116, 6.088, 20.582], [9.906, 4.343, 20.258], [10.207, 4.389, 22.34], [2.142, 9.359, 18.617], [2.476, 9.036, 16.483], [2.607, 3.063, 14.148], [5.887, 4.393, 18.527], [4.965, 0.384, 12.927], [8.582, 0.802, 18.447], [4.879, 4.996, 13.178], [3.348, 7.666, 18.617], [9.028, 3.748, 15.179], [0.825, 7.689, 18.722], [8.888, 6.168, 20.442], [1.514, 8.615, 13.598], [9.75, 5.262, 15.997], [6.013, 4.368, 16.572], [7.039, 2.8, 16.894], [1.754, 2.981, 16.693], [7.68, 1.737, 15.038], [0.494, 2.455, 14.537], [4.435, 3.053, 16.403], [2.93, 4.058, 15.665], [0.301, 9.998, 17.554], [9.167, 6.832, 14.925], [5.756, 9.116, 16.023], [0.982, 9.331, 15.386]]}, "notes_on_the_results": {"known_limit": "Where our DFT code holds a lanthanide's 4f shell in the core, it uses pslibrary's PAW files with an added f projector. That projector was set by agreement with VASP, so a repeat in VASP isn't wholly independent. "}, "run_times": ["melt and quench of 2 cells with the learned potential PET-MAD, 64 runs (167 atoms): 2,079 to 9,464 s each on 4 vCPUs (AMD EPYC, Intel Xeon).", "r²SCAN relaxation in our DFT code, 127 runs (167 atoms): 166 to 764 s each on 16 vCPUs (AMD EPYC, Intel Xeon).", "HSE06 single point in our DFT code, 4 runs (167 atoms): 463 to 773 s each on 16 vCPUs (AMD EPYC)."]}